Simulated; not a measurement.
{"formula": "GeO", "space_group": "Pca2_1", "property": "point defect", "of": {"defect": "F on O's site"}, "method": {"name": "DD-RSH-CAM supercell at one k-point, with the atoms held where r²SCAN+rVV10 left them after a search in PBEsol, and corrected for its size", "program": "VASP 6.6.1, with our DFT code for the band gap and the permittivities, and pydefect 0.10.1 for the correction", "known_error": "Seventeen donors' levels were 0.19 eV from measured ones on average, but the six deeper than 0.1 eV were 0.4 off and the worst 1.7."}, "notes": ["Charges from +1 to −3 were calculated, in a supercell of 64 atoms whose images lie 10.5 Å apart. There, at one mean-value k-point, away from Γ, VASP relaxed 20 defect structures with PBEsol, and then, with r²SCAN+rVV10, the best at each charge that the defect held. A relaxation stops, often at its first step in the second functional, once it is predicted to gain under 4 meV more in the first or 8 meV in the second, and that gain is counted. One that runs out of steps may have up to 50 meV left. The size correction (after Kumagai and Oba) uses a static permittivity of 8.1 to 11.7 by axis.", "The remaining notes are on the crystal's structure and ground state.", "The gap in r²SCAN+rVV10 is typically 20 to 30% too narrow, by our tests."], "caution": "Some of these results are doubtful; see the notes after them.", "structure": {"cell": {"a": 5.054, "b": 5.268, "c": 4.739}, "sites": [["Ge", "4a", 0.0372, 0.22, 0], ["O", "4a", 0.1232, 0.0951, 0.369]], "relaxed_in": "r²SCAN+rVV10", "starting_structure": "a guess, made by putting other elements into another crystal's structure, and relaxing or resizing it with learned potentials"}, "values": {"host_band_gap_eV": 3.24, "stable_charges": [1, 0, -1], "further_charges_may_be_stable": true, "transition_levels": [{"charges": "+1/0", "above_valence_band_eV": 2.04, "below_conduction_band_eV": 1.2}, {"charges": "0/-1", "above_valence_band_eV": 2.1, "below_conduction_band_eV": 1.14}]}, "ground_state": {"method": "r²SCAN+rVV10", "program": "our DFT code", "energy_above_hull_meV_per_atom": 170, "magnetic_order": "none"}, "notes_on_the_results": {"notes": ["VASP then ran DD-RSH-CAM on six of the defect's structures and on the perfect cell, with the atoms held. Those are the states that were stable in r²SCAN or might become so, and the hybrid hasn't tested any other charge. The valence-band top is the perfect cell's highest level, moved by r²SCAN's step from its k-point to the true top, and the gap of 3.2 eV is DD-RSH-CAM's by our DFT code. DD-RSH-CAM's share of exact exchange falls from 100% at short range to 20% at long range, which is the inverse of the crystal's electronic permittivity, and is half way between at 0.4 Å.", "The study in r²SCAN has these doubts. At a charge of 0 the electron is loosely trapped. In our tests such ones came out up to 1.1 eV deeper than in HSE06, so that charge's energy and levels aren't settled. A charge more negative than −1 would be unusual for this defect, and isn't counted. Its last electrons may be trapped on the host's atoms beside it. That charge may be the lowest in mid-gap, so the energy there isn't settled. Whether a charge more negative than −1 is stable isn't known, since that turns on an energy that this method can't give. The hybrid ran only on its structures, so a level beside a charge of −3 isn't settled here either.", "As the Fermi level rises through the gap, the defect's charge seems to go from +1 to 0, then −1, then −3. (+1/0) lies 2.04 eV above the valence-band top and 1.20 eV below the conduction-band bottom. (0/−1) lies 2.10 eV above the valence-band top and 1.14 eV below the conduction-band bottom. (−1/−3) isn't settled, and came out 2.73 eV above the valence-band top and 0.51 eV below the conduction-band bottom. It takes more than one electron at once, but there the charge −2 lies 0.02 eV higher, so near that a negative U isn't shown.", "Counting from the valence-band top, the study from r²SCAN+rVV10's energies, in HSE06's gap of 2.7 eV, has (+1/0) at 1.46 eV; (0/−1) at 1.55 eV; (−1/−3) at 2.24 eV. That puts (+1/0) 1.25 eV, (0/−1) 1.16 eV and (−1/−3) 0.47 eV below HSE06's conduction-band bottom. That study's energy at a charge of 0 isn't plain r²SCAN's, whose self-interaction tends to spread a carrier. The trapped electron's energy is taken from its orbital, as calculated in the same structure without that carrier. Not all of that study's levels are settled.", "At a charge of +1, it has 3 Ge at 2.09 to 2.22 Å, where O had 3 Ge at 1.92 to 1.95 Å. At a charge of 0, with one unpaired electron and 62% of the atoms' spin on one Ge, it has 2 Ge at 1.99 Å, where O had 3 Ge at 1.92 to 1.95 Å (of which 1 Ge is now 2.71 Å away), and lies 0.5 Å off the site. At a charge of −1, it has 3 Ge at 2.07 to 2.46 Å, where O had 3 Ge at 1.92 to 1.95 Å (of which 3 Ge are now 2.99 to 3.17 Å away), and lies 2.3 Å off the site. At a charge of −3, it has 4 Ge at 2.23 to 2.50 Å and 1 O at 2.69 Å, where O had 3 Ge at 1.92 to 1.95 Å and 1 O at 2.86 Å (of which 2 Ge are now 3.03 to 3.57 Å away), and lies 2.4 Å off the site, and one Ge atom has moved 1.0 Å towards the defect's site.", "At a charge of −1, DD-RSH-CAM leaves a force of 0.7 eV/Å, net of any in the perfect cell, on an atom, so that state might gain up to some tenths of an eV by relaxing. With self-interaction taken out, the study in r²SCAN traps an electron 1.25 eV from the conduction-band bottom, at a charge of 0. Methods can differ by half an eV or more on such a carrier, even on one structure.", "At a charge of −1 and −3 it has moved so far that it is really an interstitial beside a vacancy. Only the nearest neighbours are listed, so longer bonds may be left out.", "The charge 0 is stable by only 0.03 eV, which is within this method's error, so it may not be stable at all. In our tests on nine oxides of Zn, Cd or main-group metals, DD-RSH-CAM's gap was always wider than the measured one, by 0.7 eV on average. So this gap may be too wide, and levels may lie nearer one edge or both than is given."]}, "run_times": {"this_property": ["Our DFT code, r²SCAN DFPT permittivity and Born charges with their ground state (8 atoms, 108 k-points, further k-points of its own for the field's response): 10 s on 16 vCPUs (AMD EPYC).", "Our DFT code, RPA@r²SCAN dielectric matrix at one q-point with its ground state (8 atoms, 4 k-points, 1,133 empty bands, 150 eV screening cutoff): 14 s on 16 vCPUs (AMD EPYC).", "Our DFT code, DD-RSH-CAM single point (8 atoms, 5×5×5 k-mesh): 39 s on 16 vCPUs (AMD EPYC).", "Our DFT code, DD-RSH-CAM's screened stand-in single point with band energies (8 atoms, 5×5×5 k-mesh, bands at 2 k-points): 57 s on 16 vCPUs (AMD EPYC).", "Our DFT code, r²SCAN single point, 2 runs (8 atoms): 8 s (96 k-points) and 16 s (300 k-points) on 4 vCPUs (AMD EPYC).", "Our DFT code, r²SCAN single point with band energies, 2 runs (8 atoms, 96 k-points): 10 s (bands at 21 k-points) and 19 s (bands at 114 k-points) on 4 vCPUs (AMD EPYC).", "Our DFT code, HSE06 single point with band energies (8 atoms, 5×5×5 k-mesh, bands at 2 k-points): 34 s on 16 vCPUs (AMD EPYC).", "Our DFT code, r²SCAN single point with band energies (8 atoms, 192 k-points, bands at 4 k-points): 9 s on 4 vCPUs (AMD EPYC).", "Our DFT code, r²SCAN DFPT Γ-point phonons, permittivity and Born charges with their ground state (8 atoms, 108 k-points, further k-points of its own for the field's response): 20 s on 16 vCPUs (AMD EPYC).", "pydefect, finite-size charge corrections, 29 runs: 1 to 3 s each on 4 vCPUs (AMD EPYC), summing to 65 s.", "Its runs, timed or not, include those on the perfect crystal, and the semilocal search for the defect's structures."]}}